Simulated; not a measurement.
{"formula": "KH2C10O8S4", "space_group": "P-1", "property": "lattice thermal conductivity", "of": {"temperature_K": 600}, "method": {"name": "the phonons' Boltzmann equation with three-phonon, four-phonon and isotope scattering but none by electrons, and wave-like tunnelling between branches, on forces from r²SCAN", "program": "The DFT code, phono3py 4.13 and FourPhonon 1.3, with our own scripts for the force constants", "known_error": "In our tests near 300 K, some in PBEsol, crystals that were too anharmonic for this method or had imaginary modes came out at 0.3 to 4 times the measured value."}, "notes": ["In r²SCAN the crystal has no gap, or one of under 0.1 eV. Heat that electrons carry, which is most of a good metal's, is left out, and so is their scattering of phonons. In our test, InAs, InSb and black phosphorus, whose calculated gaps are under 0.1 eV, came within 13% of their measured conductivities. Cu, TiC and θ-TaN came within 15% of the lattice's part in published calculations that have that scattering, but W was 4 times as high. Al was about 2 to 3.5 times as high as published even without it. TiN, HfN, TaC and NbC, which were checked for their high values, were 4 to 9 times as high as published lattice parts.", "An element's sites are numbered in the order in which the structure lists them.", "The supercells' electrons are smeared by 0.2 eV, which weakens any anomaly that comes from the Fermi surface.", "Wavevectors q are in the reciprocal axes of the conventional cell."], "caution": "Some of these results are doubtful; see the notes after them.", "values": {"conductivity_W_per_m_K": null}, "structure": {"cell": {"a": 5.267, "b": 5.859, "c": 11.259, "alpha": 88.12, "beta": 85.55, "gamma": 85.18}, "sites": [["K", "1a", 0, 0, 0], ["H", "2i", 0.2473, 0.4639, 0.8662], ["C", "2i", 0.0921, 0.5089, 0.4526], ["C", "2i", 0.3287, 0.2187, 0.7301], ["C", "2i", 0.3858, 0.4388, 0.2646], ["C", "2i", 0.4595, 0.6326, 0.3109], ["C", "2i", 0.5167, 0.6861, 0.846], ["O", "2i", 0.1851, 0.2794, 0.8225], ["O", "2i", 0.311, 0.6234, 0.9036], ["O", "2i", 0.3085, 0.0514, 0.6693], ["O", "2i", 0.3632, 0.1574, 0.1246], ["S", "2i", 0.1351, 0.3118, 0.3409], ["S", "2i", 0.2911, 0.7296, 0.4396]], "relaxed_in": "r²SCAN", "starting_structure": "a measured one from the Crystallography Open Database"}, "ground_state": {"method": "r²SCAN", "program": "dft", "energy_above_hull_meV_per_atom": 212, "magnetic_order": "none"}, "notes_on_the_results": {"notes": ["The conductivity isn't settled, since at 600 K the calculated widths of its phonons are on average 59.1% of their frequencies, counting none as over 100%, and we trust this perturbation theory only up to 8%. Without four-phonon scattering, whose calculated rates are unsure once they are so high, the mean width would be 17.2%. The fitted force constants give no imaginary phonon.", "The solution itself came to 2.21 W/(m K), as a mean over directions. That and the figures below may be far off, and count as no values. In our tests, crystals that were too anharmonic mostly came out at 0.4 to 0.9 times their measured conductivities, but CuI at 4 times. The force constants were fitted to the forces in 142 randomly displaced supercells, without the long-range forces of Born charges, which need a gap.", "By direction, the solution came to 2.06 W/(m K) along a, 2.87 along b and 1.89 along c, and its principal values are 0.13, 2.62 and 3.89. The lowest lies 53° from c.", "The heat capacity is 2.33 MJ/(m³ K). In displacements as large as classical thermal motion's, the cubic forces are 17% of the harmonic ones. The strongest bonds set that figure, which says little of a loosely held atom. Over all the modes, most of which carry little heat, the phonons' widths are on average 59.1% of their frequencies, and would be 17.2% without four-phonon scattering. Four-phonon collisions make 58% of the scattering of those that carry the heat.", "Half of the heat is carried by phonons below 29 cm⁻¹, and nine tenths below 65, in a spectrum that reaches 1784 and whose widest gap runs from 642 to 751. Half is carried by free paths of over 1.6 nm, in modes that hold 0.47% of the heat capacity. Half is carried by phonons that are faster than 2.0 km/s, and half by those that live longer than 0.72 ps. These medians follow whichever modes still carry the heat, so more scattering can raise them. Those figures are of the mean over directions. In the worst one, half of the heat is carried by modes that hold 0.24% of the heat capacity, and the carriers' velocities have a median component that way of 1.1 km/s, and their lifetimes a median of 0.83 ps. In the best, those are 0.29%, 1.7 km/s and 0.82 ps.", "By frequency, in steps of 20 cm⁻¹ from zero, the shares of the heat are 23, 51, 15, 3, 2, 1 and 1%, with 4% above 140. By branch, counted from the lowest at each wavevector, the first 6 carry 37, 23, 21, 4, 4 and 2%, and the other 69 together 9%.", "These are the 8 modes with the largest shares of the heat on this mesh of 189 wavevectors, each with its number of equivalent wavevectors, its frequency, speed and lifetime, and their joint share: branch 3 at q = (0, 1/7, 0), ×2, 29 cm⁻¹, 3.6 km/s, 2.4 ps, 8.9%; branch 1 at q = (1/9, 0, 1/3), ×2, 20 cm⁻¹, 2.6 km/s, 2.0 ps, 4.2%; branch 2 at q = (1/9, 0, 0), ×2, 16 cm⁻¹, 2.3 km/s, 2.6 ps, 3.4%; branch 2 at q = (0, 0, 1/3), ×2, 27 cm⁻¹, 2.8 km/s, 0.96 ps, 2.9%; branch 2 at q = (0, 1/7, 0), ×2, 20 cm⁻¹, 2.7 km/s, 1.2 ps, 2.6%; branch 1 at q = (0, 0, 1/3), ×2, 16 cm⁻¹, 2.3 km/s, 1.1 ps, 2.5%; branch 1 at q = (1/9, 0, 0), ×2, 13 cm⁻¹, 2.4 km/s, 1.7 ps, 2.2%; branch 3 at q = (1/9, 0, 0), ×2, 25 cm⁻¹, 4.1 km/s, 0.55 ps, 2.2%. The modes nearest Γ also stand for the longer waves that the mesh misses, so their shares, and those of the lowest frequencies, depend on the mesh. The four-phonon rates are sampled at random, so the lifetime and share of a mode that is scattered mostly that way can be far off.", "It would be 8% higher without four-phonon scattering, the same with one isotope of each element, and the same by relaxation times, which treat every collision as resisting the flow. Tunnelling between modes gives 97% of it, or 2.1 W/(m K), which is left out of the shares of the heat above. In grains of 100 nm, whose walls scatter every phonon, it is 2.21 W/(m K), or 100% as much. That includes 2.1 W/(m K) of tunnelling, which was calculated again with the walls' scattering added to the modes' widths. Of the heat in those grains, tunnelling aside, half is carried below 29 cm⁻¹ and nine tenths below 67, and the lowest three branches carry 81%. With tunnelling, the conductivity within such a grain is 2.06 W/(m K) along a, 2.87 along b and 1.89 along c. Tunnelling isn't calculated again for the mean values without four-phonon scattering and with one isotope of each element, but is held at 2.1 W/(m K).", "By the fitted force constants, the lowest optical mode at Γ is 50 cm⁻¹, with 47% of its kinetic energy on O (15% on O2 and 13% on O4), 30% on S (20% on S2) and 15% on C; and the lowest mode of the waves that double the cell, at q = (1/2, 1/2, 1/2), is 21 cm⁻¹, with 44% of its kinetic energy on O (14% on O4 and 13% on O2), 26% on C and 19% on S (12% on S1). Under 40 cm⁻¹ the fit can be off by tens of cm⁻¹, and can hide a weak instability. A mode can be low because its atoms are heavy, so these shares needn't show which atom is held most loosely.", "At 600 K its phonons are strongly damped. Heat then also shifts their frequencies, which is left out, and can change the value by a third or more. The widths and the four-phonon share may be too high, and the conductivity too low, since the crystal has stiff bonds, with phonons up to 1784 cm⁻¹, and where such bonds swing, as in a molecular ion, this method can overstate four-phonon scattering. Hydrogen's zero-point motion is large, and its effect on the force constants is left out. In our test, r²SCAN gave LiH 1.5 times its measured conductivity, and NaH 3 times a pressed pellet's.", "In its harmonic spectrum, by frozen waves, a mode at Γ or on the zone's boundary is too soft, beside the calculation's noise, to be sure of its frequency or that it's real.", "The remaining notes are on the crystal's structure and ground state.", "The ground state's Fermi level lies about 0.3 eV above a gap of about 1.5 eV, with 1 electron between them for every 25 atoms, and about 0.3 eV below a gap of about 1.1 eV, with 1 hole between them for every 25 atoms."]}, "run_times": {"this_property": ["Drawing of randomly displaced supercells: 9 s on 4 vCPUs (AMD EPYC).", "r²SCAN single point, 146 runs: from 13 s (75 atoms, 16 k-points) to 69 s (125 atoms, 36 k-points) on 16 vCPUs, summing to 69 min.", "phono3py and FourPhonon, phonon Boltzmann transport with three-phonon scattering and randomly sampled four-phonon processes, after a fit of force constants to given forces (25 atoms, 189 three-phonon q-points): 17 min on 16 vCPUs (AMD EPYC).", "Together these used 23 vCPU-hours."]}}